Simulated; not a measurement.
{"material": "Pm-3m NdB₆(111) on R-3 Pd₂₀Te₇(10-11)", "family": "joints between two conductors", "design": {"substrate": "Pd20Te7", "film": "NdB6", "fit": 1}, "method": "One abrupt interface between two stoichiometric slabs in vacuum, at 0 K, with the film strained to the substrate. Indices are on the axes of each space group's standard setting. Each crystal was relaxed beforehand in r²SCAN+rVV10 in VASP. The learned potential PET-MAD ranked its faces and endings, and with D3 chose the arrangement, and but for magnetic metals and some other magnets set the film's thinning and inner displacements and each slab's far face, which DFT holds as they are. r²SCAN+rVV10 in our DFT code (PAW, 480 eV, dipole correction) relaxed up to 6 Å on each side of the interface, and the same atoms of each slab alone, for up to three pairs of endings. The values are those of the pair with the highest work of separation less the cost of its two cuts, which is the potential's less what the bare slabs gain in DFT.", "check_against_measurements": {"summary": "The works were compared with published values for 30 pairs. The 6 pairs of solid elements, whose values rest on estimated surface energies, were 0.27 J/m² off (root mean square), but the 24 of a metal on a carbide, nitride or boride, mostly measured as liquid drops and then raised by 28% (the median by which the solid metals' calculated surface energies exceed their liquids' measured surface tensions), were 1.3 J/m² too high on average, and their differences hardly beat predicting none (1.15 against 1.26 J/m²). The work functions of 41 faces, nearly all of elements, were 0.31 eV off, and 0.11 eV too low on average. Works between other compounds, and the distance, are unchecked. About a fifth of the library was added after this comparison: most of its magnets, ordered alloys and semimetals, every crystal of over 24 atoms, and those with Pr, Nd or a noble gas.", "properties": {"work of separation": {"bar": "missed, with an error in a change of 1.18 J/m², against a bar of 0.45 and 1.44 for predicting no change", "least_change_taken_as_resolved": "1.45 J/m²"}, "contact potential": {"bar": "missed, with an error in a change of 0.41 eV, against a bar of 0.30 and 0.82 for predicting no change", "least_change_taken_as_resolved": "0.45 eV"}}}, "warnings": ["The 4f electrons of Nd are held in the core, as for a trivalent atom, by pslibrary's PAW files with an added f projector that was set by agreement with VASP.", "Only those faces of Pd₂₀Te₇ that have small cells were tried, so it may have one of lower energy.", "Nothing tests how far the two crystals would react in time, or whether this interface could be grown. Other faces, endings or oxygen contents can give very different values."], "caution": "Some of these results are doubtful; see the notes after them.", "substrate": {"formula": "Pd20Te7", "space_group": "R-3", "lattice_lengths_A": [11.879, 11.879, 11.262], "face": "(10-11)", "cells_in_the_ending": 1, "outer_planes_before_relaxing": "Pd₂, Pd₂Te at 0.6 Å, Pd at 0.8 Å, Pd at 1.2 Å", "on_the_relaxed_bare_face": "each element's outermost atom lies at a depth of 0.0 Å for Te and 0.3 Å for Pd", "bare_work_function_eV": 4.91}, "film": {"formula": "NdB6", "space_group": "Pm-3m", "lattice_lengths_A": [4.124, 4.124, 4.124], "face": "(111)", "cells_in_the_ending": 1, "outer_planes_before_relaxing": "B₃, Nd at 0.5 Å, B₃ at 1.0 Å, B₃ at 2.4 Å", "on_the_relaxed_bare_face": "each element's outermost atom lies at a depth of 0.0 Å for B and 0.5 Å for Nd", "note": "The lattice lengths are the unstrained crystal's, and the bare levels the strained film's.", "bare_work_function_eV": 4.06}, "fit": "4 cells of NdB₆(111) on 2 of Pd₂₀Te₇(10-11), with [1-21] along [10-1-2], in 120.8 Å² and 248 atoms; the film is strained by +1.8% and +0.7% in the plane and −0.8% along its normal", "values": {"work_of_separation_J_per_m2": 2.22, "shortest_distance_across_A": 2.16, "contact_potential_eV": -0.85}, "standard_errors": {}, "definitions": {"work_of_separation_J_per_m2": "The energy to part the interface into two relaxed slabs, with the film still strained.", "shortest_distance_across_A": "The shortest distance between an atom of the substrate and one of the film.", "contact_potential_eV": "The film's work function less the substrate's, on the bare faces that join."}, "search": ["the learned potential PET-MAD, with D3's dispersion, relaxed 48 placings of 3 pairs of endings, and has a work of separation of 1.98 J/m² for this one", "Pd₂₀Te₇ ends, before relaxing and in one cell of its face, in Pd₂, Pd₂Te at 0.6 Å, Pd at 0.8 Å, Pd at 1.2 Å", "NdB₆ ends, before relaxing and in one cell of its face, in B₃, Nd at 0.5 Å, B₃ at 1.0 Å, B₃ at 2.4 Å", "the potential has no spin, and was given La in place of Nd"], "other_endings": ["in the same DFT with Pd₂₀Te₇ ending in Pd₄Te, PdTe at 1.1 Å, Pd₂ at 1.8 Å, Pd₂Te at 2.4 Å, which ranks 0.22 J/m² behind: contact potential −0.86 eV and work of separation 1.97 J/m², with a bare work function of 4.91 eV for Pd₂₀Te₇ and B–Pd nearest across (its joined cell's furthest atom, of Pd, moved 1.99 Å; less sure, for a rearranged joined cell and a rearranged bare slab)", "in the same DFT with Pd₂₀Te₇ ending in PdTe, Pd₄Te at 1.1 Å, PdTe at 2.1 Å, Pd₂ at 2.8 Å, which ranks 0.68 J/m² behind: contact potential −0.79 eV and work of separation 1.54 J/m², with a bare work function of 4.85 eV for Pd₂₀Te₇ and B–Pd nearest across (its joined cell's furthest atom, of Pd, moved 1.24 Å; less sure, for a rearranged joined cell)"], "bonding": "shortest distance across 2.16 Å (B–Pd, the film's atom first); contacts within 1.17 times their covalent radii and 0.7 Å of both atoms' shortest: B–Pd 19.9 per nm² at 2.16–2.46 Å, Nd–Pd 0.8 per nm² at 2.85 Å, Nd–Te 0.8 per nm² at 3.23 Å", "structure": {"cell_A": [[6.613, 7.725, 0.0], [-9.024, 7.725, 0.0], [0.0, 0.0, 40.32]], "symbols": "Pd Te Pd Pd Te Pd Pd Te Pd Pd Pd Te Pd Pd Pd Pd Te Pd Pd Te Pd Pd Pd Pd Te Pd Pd Pd Te Pd Pd Te Pd Pd Te Pd Pd Pd Te Pd Pd Pd Pd Te Pd Pd Te Pd Pd Pd Pd Te Pd Pd Pd Te Pd Pd Te Pd Pd Te Pd Pd Pd Te Pd Pd Pd Pd Te Pd Pd Te Pd Pd Pd Pd Te Pd Pd Pd Te Pd Pd Te Pd Pd Te Pd Pd Pd Te Pd Pd Pd Pd Te Pd Pd Te Pd Pd Pd Pd Te Pd Pd B B B Nd B B B B B B Nd B B B B B B Nd B B B B B B Nd B B B B B B Nd B B B B B B Nd B B B B B B Nd B B B B B B Nd B B B B B B Nd B B B B B B Nd B B B B B B Nd B B B B B B Nd B B B B B B Nd B B B B B B Nd B B B B B B Nd B B B B B B Nd B B B B B B Nd B B B B B B Nd B B B B B B Nd B B B B B B Nd B B B", "substrate_atoms": 108, "positions_from_the_learned_potential_A": [[-4.59, 10.08, 7.61], [-2.27, 9.02, 7.08], [-2.28, 11.56, 8.12], [-2.61, 14.39, 8.13], [4.18, 4.97, 7.87], [1.92, 3.34, 8.17], [1.33, 6.0, 8.17], [-6.46, 8.52, 8.65], [3.84, 7.53, 8.8], [-3.74, 9.99, 10.17], [-1.15, 9.26, 9.48], [0.44, 4.34, 10.15], [0.13, 6.96, 10.57], [-3.35, 12.95, 10.43], [2.94, 5.2, 10.38], [-6.67, 10.1, 10.86], [5.32, 7.76, 11.33], [-5.16, 7.85, 11.4], [-1.98, 10.97, 12.15], [-4.75, 11.3, 12.14], [0.85, 0.99, 12.66], [-2.31, 13.67, 13.06], [3.89, 5.96, 13.14], [1.72, 4.14, 13.15], [1.38, 6.84, 13.44], [-5.71, 9.53, 13.85], [-2.98, 8.55, 13.88], [-3.5, 11.39, 14.46], [0.17, 2.64, 14.65], [0.23, 5.19, 15.46], [-7.94, 8.0, 15.47], [5.41, 6.32, 15.55], [3.12, 4.64, 15.64], [2.77, 7.44, 15.64], [-5.02, 10.01, 16.46], [-2.51, 8.95, 16.57], [-3.22, 11.86, 17.33], [1.2, 2.89, 17.0], [1.62, 5.7, 17.67], [-6.5, 8.42, 18.14], [-0.82, 6.66, 18.07], [4.11, 6.6, 18.03], [3.09, 3.77, 18.86], [-0.07, 1.46, 18.95], [-3.95, 9.43, 18.84], [0.21, 4.14, 19.3], [-3.72, 12.71, 19.9], [-7.35, 9.43, 20.97], [-0.06, 6.44, 21.02], [5.07, 7.53, 20.79], [2.07, 4.7, 21.24], [-5.33, 7.77, 20.47], [-4.84, 10.53, 21.24], [-2.22, 10.38, 21.04], [3.23, 10.08, 7.61], [-1.06, 1.29, 7.08], [-1.08, 3.83, 8.12], [-1.4, 6.66, 8.13], [-3.64, 4.97, 7.87], [0.71, 11.07, 8.17], [-6.49, 6.0, 8.17], [1.36, 8.52, 8.65], [-3.98, 7.53, 8.8], [-2.53, 2.27, 10.17], [0.06, 1.54, 9.48], [-0.77, 12.06, 10.15], [-7.69, 6.96, 10.57], [-2.14, 5.23, 10.43], [-4.87, 5.2, 10.38], [1.15, 10.1, 10.86], [-2.49, 7.76, 11.33], [2.66, 7.85, 11.4], [-0.78, 3.24, 12.15], [-3.55, 3.57, 12.14], [-0.35, 8.72, 12.66], [-1.1, 5.94, 13.06], [-3.93, 5.96, 13.14], [0.52, 11.87, 13.15], [-6.44, 6.84, 13.44], [2.11, 9.53, 13.85], [4.83, 8.55, 13.88], [-2.29, 3.66, 14.46], [-1.03, 10.37, 14.65], [-0.97, 12.92, 15.46], [-0.12, 8.0, 15.47], [-2.41, 6.32, 15.55], [-4.7, 4.64, 15.64], [-5.05, 7.44, 15.64], [2.84, 10.02, 16.44], [-1.31, 1.23, 16.58], [-1.92, 4.12, 17.27], [-0.3, 10.78, 17.12], [-6.22, 5.74, 17.66], [1.3, 8.5, 17.94], [-2.11, 14.46, 17.94], [-3.67, 6.58, 17.96], [1.98, 11.56, 18.59], [-1.21, 9.14, 18.92], [3.88, 9.43, 18.89], [-1.09, 12.23, 19.41], [-2.26, 4.95, 19.84], [0.47, 10.14, 20.61], [-1.36, 14.37, 21.1], [-2.62, 7.51, 20.51], [-5.58, 5.07, 21.11], [2.29, 8.06, 20.55], [3.01, 10.79, 21.13], [-0.95, 2.5, 21.31], [-0.69, 11.73, 33.24], [-1.45, 7.52, 33.23], [2.59, 8.92, 33.23], [1.31, 6.18, 32.83], [-0.18, 10.34, 32.52], [-0.49, 8.64, 32.52], [1.14, 9.21, 32.52], [0.5, 8.45, 31.04], [0.81, 10.16, 31.04], [-0.83, 9.59, 31.04], [2.48, 2.96, 30.48], [0.98, 7.15, 30.08], [0.66, 5.41, 30.07], [2.32, 6.0, 30.08], [1.66, 5.23, 28.64], [1.98, 6.95, 28.64], [0.32, 6.38, 28.63], [0.17, 9.41, 28.12], [2.14, 3.94, 27.67], [2.87, 7.99, 27.65], [-1.04, 6.64, 27.66], [-0.64, 11.66, 26.22], [-1.37, 7.6, 26.24], [2.54, 8.96, 26.22], [1.32, 6.18, 25.67], [-0.15, 10.35, 25.26], [-0.46, 8.62, 25.28], [1.19, 9.22, 25.25], [0.52, 8.43, 23.81], [0.8, 10.15, 23.77], [-0.84, 9.55, 23.85], [3.54, 8.72, 23.44], [1.01, 7.11, 22.92], [0.69, 5.41, 22.82], [2.3, 6.0, 22.98], [3.82, 7.86, 33.24], [3.06, 3.66, 33.23], [-1.92, 12.78, 33.23], [-3.2, 10.05, 32.83], [4.34, 6.47, 32.52], [4.02, 4.78, 32.52], [-3.37, 13.07, 32.52], [-4.01, 12.31, 31.04], [5.33, 6.3, 31.04], [3.68, 5.72, 31.04], [-2.03, 6.83, 30.48], [-3.54, 11.01, 30.08], [-3.86, 9.27, 30.07], [-2.19, 9.86, 30.08], [-2.85, 9.09, 28.64], [-2.53, 10.82, 28.64], [-4.19, 10.24, 28.63], [4.68, 5.55, 28.12], [-2.37, 7.79, 27.67], [-1.64, 11.85, 27.66], [-5.55, 10.51, 27.67], [3.89, 7.81, 26.23], [3.15, 3.76, 26.25], [-1.98, 12.82, 26.22], [-3.19, 10.06, 25.72], [4.38, 6.53, 25.26], [4.06, 4.8, 25.26], [-3.32, 13.11, 25.25], [-3.97, 12.34, 23.81], [5.37, 6.33, 23.76], [3.71, 5.76, 23.82], [-1.0, 12.48, 23.33], [-3.51, 10.97, 22.97], [-3.85, 9.32, 22.99], [-2.25, 9.81, 23.05], [-6.25, 9.8, 33.24], [-0.4, 13.31, 33.23], [-2.97, 6.98, 33.23], [-4.25, 4.25, 32.83], [-5.74, 8.41, 32.52], [-6.05, 6.71, 32.52], [-4.42, 7.28, 32.52], [-5.06, 6.52, 31.04], [-4.75, 8.23, 31.04], [-6.39, 7.65, 31.04], [3.53, 8.76, 30.48], [-4.59, 5.22, 30.08], [1.71, 11.21, 30.07], [-3.24, 4.06, 30.08], [2.71, 11.02, 28.64], [-3.58, 5.02, 28.64], [1.37, 12.17, 28.63], [-5.39, 7.48, 28.12], [3.19, 9.73, 27.66], [-2.69, 6.06, 27.66], [0.02, 12.43, 27.66], [-6.21, 9.75, 26.25], [-0.33, 13.39, 26.23], [-3.04, 7.03, 26.24], [-4.26, 4.24, 25.68], [-5.76, 8.44, 25.29], [-6.08, 6.72, 25.28], [-4.42, 7.31, 25.3], [-5.07, 6.53, 23.86], [-4.77, 8.23, 23.83], [-6.42, 7.67, 23.83], [-2.08, 6.84, 23.38], [-4.55, 5.21, 23.01], [1.69, 11.25, 22.83], [-3.31, 4.13, 23.0], [-1.74, 5.93, 33.24], [4.12, 9.45, 33.23], [1.54, 3.12, 33.23], [0.26, 0.39, 32.83], [-1.23, 4.54, 32.52], [-1.54, 2.85, 32.52], [0.09, 3.41, 32.52], [-0.55, 2.66, 31.04], [-0.24, 4.37, 31.04], [-1.88, 3.79, 31.04], [-0.98, 12.62, 30.48], [-0.07, 1.35, 30.08], [6.22, 7.34, 30.07], [-7.75, 7.93, 30.08], [-1.8, 14.88, 28.64], [0.93, 1.16, 28.64], [5.88, 8.31, 28.63], [-0.88, 3.61, 28.12], [-1.33, 13.58, 27.66], [1.81, 2.21, 27.67], [4.53, 8.58, 27.66], [-1.7, 5.88, 26.23], [4.19, 9.55, 26.23], [1.47, 3.18, 26.24], [0.27, 0.41, 25.58], [-1.22, 4.59, 25.26], [-1.53, 2.85, 25.25], [0.11, 3.45, 25.26], [-0.55, 2.65, 23.8], [-0.24, 4.4, 23.79], [-1.9, 3.82, 23.82], [2.43, 2.98, 23.53], [-0.03, 1.34, 22.84], [6.24, 7.36, 22.73], [-7.73, 7.98, 22.8]], "relaxed_positions_A": [[-4.59, 10.08, 7.61], [-2.27, 9.02, 7.08], [-2.28, 11.56, 8.12], [-2.61, 14.39, 8.13], [4.18, 4.97, 7.87], [1.92, 3.34, 8.17], [1.33, 6.0, 8.17], [-6.46, 8.52, 8.65], [3.84, 7.53, 8.8], [-3.74, 9.99, 10.17], [-1.15, 9.26, 9.48], [0.44, 4.34, 10.15], [0.13, 6.96, 10.57], [-3.35, 12.95, 10.43], [2.94, 5.2, 10.38], [-6.67, 10.1, 10.86], [5.32, 7.76, 11.33], [-5.16, 7.85, 11.4], [-1.98, 10.97, 12.15], [-4.75, 11.3, 12.14], [0.85, 0.99, 12.66], [-2.31, 13.67, 13.06], [3.89, 5.96, 13.14], [1.72, 4.14, 13.15], [1.38, 6.84, 13.44], [-5.71, 9.53, 13.85], [-2.98, 8.55, 13.88], [-3.5, 11.39, 14.46], [0.17, 2.64, 14.65], [0.23, 5.19, 15.46], [-7.94, 8.0, 15.47], [5.41, 6.32, 15.55], [3.12, 4.64, 15.64], [2.77, 7.44, 15.64], [-5.03, 9.99, 16.44], [-2.47, 9.07, 16.56], [-3.33, 11.93, 17.31], [1.26, 2.91, 16.99], [1.61, 5.68, 17.68], [-6.52, 8.5, 18.32], [-0.84, 6.74, 18.13], [4.1, 6.69, 17.99], [3.11, 3.79, 18.89], [-0.03, 1.54, 18.88], [-3.93, 9.44, 18.84], [0.13, 4.14, 19.29], [-3.7, 12.77, 19.84], [-7.46, 9.16, 21.09], [-0.17, 6.59, 21.08], [5.35, 8.54, 21.19], [2.04, 4.63, 21.26], [-5.16, 7.73, 20.47], [-4.77, 10.45, 21.24], [-1.97, 11.18, 21.3], [3.23, 10.08, 7.61], [-1.06, 1.29, 7.08], [-1.08, 3.83, 8.12], [-1.4, 6.66, 8.13], [-3.64, 4.97, 7.87], [0.71, 11.07, 8.17], [-6.49, 6.0, 8.17], [1.36, 8.52, 8.65], [-3.98, 7.53, 8.8], [-2.53, 2.27, 10.17], [0.06, 1.54, 9.48], [-0.77, 12.06, 10.15], [-7.69, 6.96, 10.57], [-2.14, 5.23, 10.43], [-4.87, 5.2, 10.38], [1.15, 10.1, 10.86], [-2.49, 7.76, 11.33], [2.66, 7.85, 11.4], [-0.78, 3.24, 12.15], [-3.55, 3.57, 12.14], [-0.35, 8.72, 12.66], [-1.1, 5.94, 13.06], [-3.93, 5.96, 13.14], [0.52, 11.87, 13.15], [-6.44, 6.84, 13.44], [2.11, 9.53, 13.85], [4.83, 8.55, 13.88], [-2.29, 3.66, 14.46], [-1.03, 10.37, 14.65], [-0.97, 12.92, 15.46], [-0.12, 8.0, 15.47], [-2.41, 6.32, 15.55], [-4.7, 4.64, 15.64], [-5.05, 7.44, 15.64], [2.82, 10.01, 16.46], [-1.28, 1.33, 16.56], [-2.01, 4.23, 17.31], [0.11, 10.55, 16.96], [-6.16, 5.84, 17.61], [1.4, 8.36, 18.09], [-2.1, 14.48, 18.02], [-3.67, 6.7, 18.03], [1.97, 11.65, 18.73], [-1.2, 9.27, 18.93], [3.93, 9.52, 18.88], [-1.04, 12.02, 19.01], [-2.3, 5.11, 19.88], [0.6, 9.52, 20.72], [-1.67, 14.16, 21.05], [-2.52, 8.47, 21.19], [-5.81, 4.62, 21.2], [2.71, 7.84, 20.48], [3.11, 10.64, 21.21], [-0.73, 3.6, 21.89], [-0.69, 11.64, 33.22], [-1.45, 7.43, 33.22], [2.59, 8.83, 33.22], [1.31, 6.1, 32.81], [-0.18, 10.25, 32.51], [-0.5, 8.55, 32.5], [1.14, 9.12, 32.5], [0.49, 8.36, 31.02], [0.81, 10.07, 31.03], [-0.83, 9.5, 31.02], [2.48, 2.88, 30.46], [0.97, 7.06, 30.06], [0.65, 5.33, 30.06], [2.32, 5.91, 30.06], [1.66, 5.14, 28.62], [1.98, 6.87, 28.62], [0.32, 6.29, 28.62], [0.17, 9.32, 28.11], [2.14, 3.85, 27.68], [2.87, 7.91, 27.68], [-1.04, 6.56, 27.68], [-0.64, 11.59, 26.25], [-1.37, 7.52, 26.25], [2.52, 8.87, 26.25], [1.28, 6.08, 25.7], [-0.16, 10.29, 25.31], [-0.48, 8.55, 25.31], [1.18, 9.16, 25.32], [0.52, 8.37, 23.86], [0.82, 10.11, 23.84], [-0.84, 9.5, 23.89], [3.43, 8.67, 23.53], [1.01, 7.07, 22.94], [0.67, 5.39, 22.83], [2.3, 5.98, 22.95], [3.82, 7.78, 33.22], [3.06, 3.57, 33.22], [-1.92, 12.69, 33.22], [-3.2, 9.96, 32.81], [4.33, 6.39, 32.51], [4.02, 4.69, 32.5], [-3.38, 12.98, 32.5], [-4.02, 12.23, 31.02], [5.32, 6.21, 31.03], [3.68, 5.64, 31.02], [-2.04, 6.74, 30.46], [-3.54, 10.92, 30.06], [-3.86, 9.19, 30.06], [-2.19, 9.77, 30.06], [-2.85, 9.0, 28.62], [-2.54, 10.73, 28.62], [-4.19, 10.15, 28.62], [4.68, 5.46, 28.11], [-2.37, 7.71, 27.68], [-1.65, 11.77, 27.68], [-5.54, 10.43, 27.68], [3.87, 7.73, 26.25], [3.15, 3.68, 26.26], [-1.99, 12.74, 26.25], [-3.17, 9.97, 25.7], [4.36, 6.45, 25.29], [4.03, 4.72, 25.29], [-3.33, 13.04, 25.3], [-3.98, 12.23, 23.87], [5.36, 6.26, 23.82], [3.69, 5.68, 23.84], [-0.95, 12.61, 23.54], [-3.47, 10.93, 22.94], [-3.84, 9.22, 22.88], [-2.19, 9.78, 22.95], [-6.26, 9.71, 33.22], [-0.4, 13.23, 33.22], [-2.98, 6.9, 33.22], [-4.25, 4.17, 32.81], [-5.74, 8.32, 32.51], [-6.06, 6.62, 32.5], [-4.43, 7.19, 32.5], [-5.07, 6.43, 31.02], [-4.75, 8.14, 31.03], [-6.4, 7.57, 31.02], [3.53, 8.67, 30.46], [-4.59, 5.13, 30.06], [1.7, 11.12, 30.06], [-3.24, 3.98, 30.06], [2.71, 10.93, 28.62], [-3.59, 4.94, 28.62], [1.37, 12.08, 28.62], [-5.4, 7.39, 28.11], [3.19, 9.64, 27.68], [-2.7, 5.98, 27.68], [0.01, 12.35, 27.69], [-6.21, 9.66, 26.25], [-0.32, 13.33, 26.27], [-3.04, 6.94, 26.25], [-4.23, 4.14, 25.72], [-5.73, 8.38, 25.31], [-6.04, 6.64, 25.32], [-4.38, 7.23, 25.31], [-5.05, 6.46, 23.87], [-4.72, 8.19, 23.87], [-6.4, 7.58, 23.87], [-2.08, 6.62, 23.46], [-4.57, 5.14, 22.98], [1.68, 11.18, 22.87], [-3.31, 4.07, 23.02], [-1.74, 5.85, 33.22], [4.11, 9.37, 33.22], [1.54, 3.04, 33.22], [0.26, 0.3, 32.81], [-1.23, 4.46, 32.51], [-1.55, 2.76, 32.5], [0.09, 3.33, 32.5], [-0.56, 2.57, 31.02], [-0.24, 4.28, 31.03], [-1.88, 3.71, 31.02], [-0.99, 12.54, 30.46], [-0.08, 1.27, 30.06], [6.21, 7.26, 30.06], [-7.76, 7.84, 30.06], [-1.8, 14.8, 28.62], [0.92, 1.07, 28.62], [5.88, 8.22, 28.62], [-0.88, 3.53, 28.11], [-1.32, 13.5, 27.68], [1.82, 2.12, 27.68], [4.53, 8.49, 27.68], [-1.7, 5.78, 26.25], [4.19, 9.46, 26.25], [1.48, 3.08, 26.25], [0.25, 0.35, 25.65], [-1.21, 4.49, 25.31], [-1.53, 2.75, 25.28], [0.14, 3.35, 25.3], [-0.5, 2.52, 23.87], [-0.18, 4.36, 23.88], [-1.93, 3.73, 23.88], [2.46, 2.91, 23.55], [0.03, 1.26, 22.87], [6.28, 7.26, 22.82], [-7.73, 7.81, 22.86]], "largest_force_eV_per_A": 0.058}, "notes_on_the_results": {"warnings": ["The joined cell has rearranged, moving an atom of Pd in Pd₂₀Te₇ by 1.4 Å, and another search could end elsewhere.", "In the joined cell, through much of the slab of Pd₂₀Te₇, some distances between neighbours have changed by about 0.5 Å beyond any strain, so it may no longer have the structure that is named."]}, "run_times": ["structure search with the learned potential PET-MAD and D3 (248 atoms): 752 s on 16 vCPUs (Intel Xeon).", "r²SCAN+rVV10 relaxation of a slab in our DFT code, 7 runs (108 to 248 atoms): 382 to 3,430 s each on 16 vCPUs (AMD EPYC, Intel Xeon).", "r²SCAN+rVV10 single point of a slab in our DFT code, 3 runs (248 atoms): 480 to 550 s each on 60 vCPUs (Intel Xeon).", "r²SCAN+rVV10 single point of a slab in our DFT code, 4 runs (108 to 140 atoms): 90 to 422 s each on 16 vCPUs (AMD EPYC)."]}